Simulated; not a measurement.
{"material": "amorphous SiO₂/largely crystalline HfO₂ with an oxide layer of 50% B and 50% In", "family": "dipole layers between amorphous silica and largely crystalline hafnia", "design": {"dopant": "B", "codopant": "In", "share": 50}, "added_cations_1e14_per_cm2": {"B": 3.63, "In": 3.63}, "method": "Learned potentials made this structure. NEP89 quenched the two films, and PET-MAD relaxed them, and then, with every mass set to 25 u, melted the middle of the stack at 5000 K, held it at 3200 K for 4.5 ps, cooled it to 1400 K in 9 ps and then to 100 K, and relaxed it. r²SCAN at 500 eV (PAW, Γ point, dipole correction) then relaxed it for up to 12 steps, towards 0.12 eV/Å. Atoms tagged 0 stayed where the potentials put them, and those tagged 2 moved as one body. The undoped stacks' and crystalline oxides' values were calculated beforehand in the DFT code, with the same PAW files. A threshold shift is the vacuum step of a blank, which is the same stack with a layer of HfO₂, less this stack's.", "check_against_measurements": "This method missed its check: for six elements, differences between mean shifts were 0.32 V off, where 0.25 was allowed and predicting no change gives 0.44. That supports a large change's direction, and not its size. The other quantities are unchecked. No measured shift was compared for B. No measured shift was compared for In.", "limits": "There is no silicon channel, gate metal or fixed charge, and the layer was put at the interface by hand. The potentials have no explicit long-range electrostatics. PET-MAD's energies favour large dipoles more than r²SCAN's do, so it probably exaggerates differences between layers. The slab's free faces can set its gap. The melt's height is fixed by an assumed volume for each oxide, which the added thickness mostly repeats.", "note": "This is one small glass. Its step scatters from glass to glass by 0.6 to 1.2 V, depending on the layer, so only the mean of many is a prediction. A state's shares are as the DFT code divides it among the atoms, and another division would give other shares.", "zero_of_the_shifts": "The blank only adds HfO₂ to HfO₂, which should shift nothing, yet its vacuum step lies 0.26 ± 0.05 V from that of the stack with no layer, for an unknown cause. So the zero of these shifts is unsure by about that much, and those from the blank were mostly more negative than the measured ones. This layer's mean shift is negative from the blank and positive from the stack with no layer, so the calculation doesn't show which way it moves a threshold.", "threshold_shift_of_all_cells_V": {"mean": -0.071, "standard_error": 0.074, "cells": 126, "mean_from_the_stack_with_no_layer": 0.189}, "r2SCAN": {"vacuum_step_hafnia_less_silica_eV": -1.841, "slab_gap_eV": 3.682, "highest_filled_state_shares": {"Si": 0.0, "O": 0.95, "Hf": 0.04, "B": 0.01, "In": 0.0}, "lowest_empty_state_shares": {"Si": 0.02, "O": 0.57, "Hf": 0.08, "B": 0.02, "In": 0.32}, "threshold_shift_V": 0.361, "largest_force_left_eV_per_angstrom": 0.109, "dopants": {"B": {"effective_coordination_number": 2.94, "oxygen_bond_angstrom": 1.37, "share_of_its_oxygens_on_Si": 0.33, "share_of_its_oxygens_on_Hf": 0.58}, "In": {"effective_coordination_number": 4.43, "oxygen_bond_angstrom": 2.069, "share_of_its_oxygens_on_Si": 0.41, "share_of_its_oxygens_on_Hf": 0.65}}, "Si_O_Si_bridges": 40, "oxygens_on_one_Si": 16, "O_O_bonds": 0}, "structure_from_the_learned_potentials": {"cell_angstrom": [10.5, 10.5, 29.0], "elements": "Si O Si O O O O O O Si O O Si O O O Si O O O Si O O O Si O O O O O Si O Si Si Si Si Si Si O O O O O Si Si O O O Si O O Si O Si Si O O Si O Si O O O O Si O O O O O Si O O Hf O O O O O O O O Hf Hf O Hf O O Hf O O O O O O O O O Hf Hf Hf Hf Hf Hf Hf O Hf O O O O O Hf Hf Hf Hf O O O Hf O O O Hf O O O Hf O O O O O Hf Hf O O O O Hf O Hf O O B In In O In O In O B O O O O O O O O B O B", "tags": "00101001100001000111111100000101000011100011011011010110011001000110111021122122111211212121211222121211122111121121221122221122221212211212122111111111111111111111", "positions_angstrom": [[4.132, 8.754, 6.036], [2.688, 8.373, 5.334], [4.523, 9.192, 13.688], [7.721, 10.191, 6.397], [7.598, 8.272, 12.518], [3.812, 10.216, 6.644], [1.936, 1.716, 6.154], [2.734, 1.587, 11.234], [4.02, 5.867, 12.275], [5.612, 3.394, 6.748], [0.353, 2.418, 8.244], [10.269, 0.332, 6.75], [8.254, 7.881, 8.571], [9.42, 2.941, 10.414], [8.756, 3.938, 8.006], [3.432, 5.638, 8.454], [9.342, 2.672, 8.838], [3.67, 10.044, 10.046], [1.058, 6.516, 12.956], [6.93, 3.458, 10.729], [3.409, 8.768, 10.946], [4.454, 4.216, 10.563], [5.668, 10.343, 13.682], [1.412, 6.476, 10.192], [0.407, 1.832, 6.706], [3.043, 1.366, 8.424], [9.001, 9.326, 8.554], [4.945, 4.82, 6.324], [0.233, 7.231, 5.656], [1.914, 8.653, 11.546], [9.237, 6.753, 6.094], [3.706, 7.623, 9.882], [8.638, 3.799, 6.38], [2.546, 6.866, 9.079], [3.883, 5.871, 6.899], [1.753, 7.31, 6.181], [0.984, 7.309, 11.562], [8.175, 2.7, 11.438], [5.076, 1.706, 10.137], [9.83, 2.774, 5.879], [2.514, 5.866, 6.004], [5.71, 3.415, 8.352], [8.398, 3.349, 12.907], [1.078, 2.442, 14.861], [7.04, 8.724, 6.178], [6.581, 4.995, 13.991], [0.307, 10.033, 15.036], [8.46, 1.379, 8.36], [5.56, 3.236, 9.936], [7.968, 1.125, 11.517], [4.424, 7.41, 6.924], [8.45, 7.304, 11.57], [5.634, 8.903, 5.374], [5.69, 5.153, 15.31], [8.151, 4.843, 13.515], [9.16, 6.843, 7.717], [8.917, 5.226, 5.666], [3.592, 1.114, 9.932], [7.895, 7.31, 10.032], [3.354, 1.25, 6.855], [6.888, 8.104, 7.7], [9.969, 7.83, 11.414], [7.098, 3.296, 6.083], [4.581, 2.198, 6.344], [8.854, 0.055, 7.51], [3.715, 2.382, 13.843], [4.084, 4.929, 15.091], [1.863, 7.658, 7.801], [8.41, 5.844, 12.272], [4.422, 8.733, 12.179], [2.665, 2.42, 12.607], [8.114, 7.74, 5.431], [9.245, 1.532, 23.612], [9.55, 0.443, 16.103], [8.008, 4.882, 19.992], [6.436, 1.53, 23.662], [9.246, 5.034, 23.609], [6.164, 2.812, 19.003], [1.506, 3.281, 21.85], [4.002, 8.53, 23.613], [2.601, 6.613, 17.883], [6.044, 6.525, 16.14], [2.026, 9.779, 16.013], [0.04, 10.279, 23.238], [0.013, 8.452, 19.352], [3.902, 2.897, 15.874], [3.996, 1.537, 23.608], [5.21, 5.416, 19.049], [7.874, 1.531, 22.139], [5.146, 8.336, 19.004], [4.037, 6.78, 21.653], [0.425, 0.162, 17.626], [9.252, 8.532, 23.612], [0.061, 5.162, 19.712], [5.042, 7.878, 14.534], [3.993, 5.034, 23.613], [6.435, 5.03, 23.663], [4.031, 3.288, 21.653], [9.68, 3.432, 19.501], [5.29, 6.781, 23.238], [6.982, 8.667, 18.378], [2.625, 5.032, 22.137], [1.738, 1.664, 18.286], [6.909, 4.84, 18.252], [3.691, 6.731, 19.488], [6.756, 3.281, 21.849], [0.043, 6.781, 23.234], [3.209, 3.079, 17.742], [5.009, 1.479, 16.483], [8.063, 0.285, 14.783], [8.073, 8.705, 20.033], [9.282, 3.28, 21.655], [10.185, 4.458, 16.389], [9.491, 6.777, 19.572], [7.873, 5.031, 22.138], [4.032, 10.097, 19.478], [9.285, 10.28, 21.654], [1.187, 5.032, 23.66], [0.181, 1.533, 19.744], [9.654, 10.235, 19.446], [1.186, 1.53, 23.666], [6.442, 8.532, 23.664], [6.76, 10.28, 21.846], [5.286, 3.281, 23.236], [7.846, 6.806, 18.203], [9.061, 5.014, 14.838], [6.761, 6.782, 21.852], [5.293, 10.279, 23.237], [1.51, 10.282, 21.85], [4.036, 10.278, 21.656], [2.995, 10.381, 17.782], [9.286, 6.782, 21.652], [2.647, 3.997, 12.134], [2.629, 8.532, 22.139], [2.622, 1.532, 22.139], [3.031, 1.464, 19.923], [2.842, 5.017, 20.106], [1.512, 6.783, 21.844], [1.796, 7.848, 16.096], [0.036, 3.28, 23.239], [2.069, 1.614, 15.897], [7.878, 8.531, 22.14], [1.193, 8.53, 23.662], [2.855, 8.565, 20.061], [1.59, 6.878, 17.035], [2.575, 5.525, 13.76], [7.585, 10.212, 12.79], [3.267, 9.77, 14.488], [4.18, 3.49, 19.533], [7.99, 1.511, 19.826], [6.233, 0.305, 15.618], [5.927, 4.035, 16.463], [5.768, 7.774, 15.662], [1.214, 2.068, 13.306], [8.387, 10.112, 17.703], [0.387, 6.177, 17.043], [6.243, 8.841, 16.378], [1.45, 4.032, 15.131], [0.532, 3.225, 17.882], [10.071, 2.328, 15.481], [5.989, 0.374, 19.071], [3.786, 4.746, 11.614], [8.668, 3.923, 17.669], [6.696, 1.559, 19.278]]}, "structure_after_r2SCAN": {"cell_angstrom": [10.5, 10.5, 29.0], "elements": "Si O Si O O O O O O Si O O Si O O O Si O O O Si O O O Si O O O O O Si O Si Si Si Si Si Si O O O O O Si Si O O O Si O O Si O Si Si O O Si O Si O O O O Si O O O O O Si O O Hf O O O O O O O O Hf Hf O Hf O O Hf O O O O O O O O O Hf Hf Hf Hf Hf Hf Hf O Hf O O O O O Hf Hf Hf Hf O O O Hf O O O Hf O O O Hf O O O O O Hf Hf O O O O Hf O Hf O O B In In O In O In O B O O O O O O O O B O B", "tags": "00101001100001000111111100000101000011100011011011010110011001000110111021122122111211212121211222121211122111121121221122221122221212211212122111111111111111111111", "positions_angstrom": [[4.132, 8.754, 6.036], [2.688, 8.373, 5.334], [4.572, 9.203, 13.662], [7.721, 10.191, 6.397], [7.632, 8.221, 12.557], [3.812, 10.216, 6.644], [1.936, 1.716, 6.154], [2.72, 1.667, 11.187], [4.087, 5.953, 12.224], [5.612, 3.394, 6.748], [0.353, 2.418, 8.244], [10.269, 0.332, 6.75], [8.254, 7.881, 8.571], [9.444, 2.945, 10.413], [8.756, 3.938, 8.006], [3.432, 5.638, 8.454], [9.342, 2.672, 8.838], [3.803, 10.109, 10.097], [1.114, 6.693, 12.952], [6.966, 3.52, 10.728], [3.422, 8.81, 10.91], [4.514, 4.305, 10.528], [5.733, 10.335, 13.568], [1.427, 6.501, 10.21], [0.407, 1.832, 6.706], [3.043, 1.366, 8.424], [9.001, 9.326, 8.554], [4.945, 4.82, 6.324], [0.233, 7.231, 5.656], [1.888, 8.771, 11.419], [9.237, 6.753, 6.094], [3.704, 7.669, 9.838], [8.638, 3.799, 6.38], [2.546, 6.866, 9.079], [3.883, 5.871, 6.899], [1.753, 7.31, 6.181], [0.986, 7.413, 11.522], [8.194, 2.731, 11.432], [5.09, 1.779, 10.174], [9.83, 2.774, 5.879], [2.514, 5.866, 6.004], [5.71, 3.415, 8.352], [8.451, 3.374, 12.902], [1.118, 2.658, 14.802], [7.04, 8.724, 6.178], [6.641, 5.08, 13.866], [0.377, 10.324, 14.908], [8.46, 1.379, 8.36], [5.597, 3.29, 9.936], [7.922, 1.168, 11.498], [4.424, 7.41, 6.924], [8.48, 7.312, 11.541], [5.634, 8.903, 5.374], [5.771, 5.239, 15.196], [8.22, 4.891, 13.448], [9.16, 6.843, 7.717], [8.917, 5.226, 5.666], [3.624, 1.166, 9.927], [7.877, 7.325, 10.03], [3.354, 1.25, 6.855], [6.888, 8.104, 7.7], [9.967, 7.915, 11.361], [7.098, 3.296, 6.083], [4.581, 2.198, 6.344], [8.854, 0.055, 7.51], [3.764, 2.502, 13.752], [4.164, 5.058, 15.009], [1.863, 7.658, 7.801], [8.535, 5.832, 12.178], [4.36, 8.674, 12.196], [2.689, 2.54, 12.535], [8.114, 7.74, 5.431], [9.358, 1.744, 23.49], [9.582, 0.659, 15.986], [8.077, 5.113, 19.853], [6.549, 1.742, 23.54], [9.358, 5.247, 23.487], [6.253, 3.006, 18.891], [1.619, 3.493, 21.728], [4.114, 8.743, 23.491], [2.616, 6.812, 17.79], [6.208, 6.572, 16.072], [2.043, 10.007, 15.956], [0.153, 10.491, 23.116], [0.123, 8.67, 19.244], [4.016, 3.02, 15.786], [4.109, 1.749, 23.486], [5.29, 5.634, 18.869], [7.986, 1.744, 22.017], [5.212, 8.555, 18.842], [4.15, 6.992, 21.531], [0.473, 0.397, 17.51], [9.364, 8.745, 23.49], [0.133, 5.336, 19.69], [5.109, 7.905, 14.526], [4.106, 5.247, 23.491], [6.548, 5.242, 23.541], [4.144, 3.5, 21.531], [9.746, 3.632, 19.407], [5.403, 6.993, 23.117], [7.072, 8.902, 18.289], [2.737, 5.244, 22.015], [1.809, 1.885, 18.195], [7.005, 5.122, 18.086], [3.77, 6.944, 19.356], [6.869, 3.494, 21.727], [0.156, 6.993, 23.112], [3.306, 3.261, 17.629], [5.048, 1.53, 16.362], [8.128, 0.388, 14.659], [8.189, 8.896, 19.92], [9.395, 3.492, 21.533], [10.239, 4.676, 16.334], [9.612, 6.975, 19.423], [7.986, 5.244, 22.016], [4.117, 10.311, 19.363], [9.398, 10.492, 21.533], [1.299, 5.244, 23.538], [0.279, 1.739, 19.655], [9.75, 10.444, 19.329], [1.298, 1.742, 23.544], [6.555, 8.745, 23.542], [6.872, 10.492, 21.724], [5.398, 3.494, 23.114], [7.94, 7.038, 18.084], [9.097, 5.158, 14.775], [6.874, 6.995, 21.73], [5.406, 10.492, 23.115], [1.622, 10.494, 21.728], [4.148, 10.49, 21.534], [3.032, 10.6, 17.704], [9.398, 6.995, 21.53], [2.678, 4.112, 12.052], [2.741, 8.745, 22.017], [2.735, 1.744, 22.017], [3.128, 1.681, 19.816], [2.96, 5.223, 19.985], [1.625, 6.995, 21.722], [1.618, 8.131, 16.169], [0.149, 3.492, 23.117], [2.126, 1.831, 15.82], [7.99, 8.744, 22.018], [1.305, 8.742, 23.54], [2.953, 8.775, 19.945], [1.517, 7.125, 17.071], [2.63, 5.641, 13.683], [7.68, 10.174, 12.702], [3.363, 9.822, 14.504], [4.294, 3.692, 19.409], [8.091, 1.723, 19.711], [6.291, 0.393, 15.471], [6.016, 4.103, 16.329], [5.901, 7.833, 15.61], [1.239, 2.261, 13.255], [8.458, 10.32, 17.598], [0.307, 6.417, 17.155], [6.395, 8.92, 16.268], [1.483, 4.252, 15.06], [0.618, 3.462, 17.798], [10.119, 2.549, 15.433], [6.093, 0.567, 18.981], [3.84, 4.836, 11.562], [8.732, 4.112, 17.566], [6.791, 1.768, 19.166]]}, "run_times": ["melt and quench of 2 cells with the learned potential PET-MAD, 64 runs (164 atoms): 2,041 to 6,182 s each on 4 vCPUs (AMD EPYC, Intel Xeon).", "r²SCAN relaxation, 128 runs (164 atoms): 115 to 1,090 s each on 16 vCPUs (AMD EPYC, Intel Xeon).", "HSE06 single point, 4 runs (164 atoms): 442 to 849 s each on 16 vCPUs (AMD EPYC, Intel Xeon)."]}